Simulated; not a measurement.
{"fragment": "Si2", "formula": "Si2", "face": "Mo₃Si(110)", "about": "Part of a survey of atoms and small clusters of C, B, Si and P, some with N or O, which a precursor or co-reactant might leave in the thermal atomic layer deposition of Mo3Si on itself. The slab was cut from the crystal at rev-vdW-DF2's lattice (a = 4.891 Å), and is 6.7 Å thick, with its lowest 44% of atoms held and Si outermost. In rev-vdW-DF2 it had the lowest surface energy of 15 endings of 5 low-index faces that aren't polar, each in its smallest cell, at chemical potentials midway between those of the film's equilibria with its two neighbouring solids. In rev-vdW-DF2's tests of this slab with Cl, CO and an adatom, a finer k-mesh than the energies' moved an energy of adsorption by up to 0.008 eV (0.5%), a wider cell (where the site was the same) by 0.005 eV (0.3%), and more held layers by 0.05 eV (3.1%), where the percentages are of those energies' mean size.", "method": "Plane-wave PAW DFT. rev-vdW-DF2 made the structures and vibrations, from starts that learned potentials proposed, and r²SCAN+rVV10, optB88-vdW and RPBE are single points on those structures. optB88-vdW is close kin to rev-vdW-DF2, so their agreement shows little, and RPBE has no dispersion, so it binds large fragments too weakly. A star marks what is adsorbed. Each fragment is alone in its cell on a clean face, where a film that grows is crowded and rough. Energies are electronic, with no zero-point energy unless they say so. The slab is Mo48Si24, with its lowest 32 atoms held, in a cell of 1.35 nm² by 22.5 Å, with a dipole correction. Its k-mesh is 2×2 shifted for structures and 3×3 shifted for energies, which are extrapolated from a Gaussian smearing of 0.2 eV. Each energy had a search for lower electronic states. rev-vdW-DF2's also tested for a magnet, and the other methods have spin only where it found one. Free molecules and solids were relaxed in rev-vdW-DF2 too, in cells and meshes of their own, and each method has one cutoff for them and the slab. Atoms count as bonded within 1.22 times the sum of their covalent radii plus 0.1 Å, and hollows of different stacking aren't told apart. Wavenumbers are with the slab held still, so by the reduced mass the stretch of a bond to one of its atoms is too low, by up to about half where that atom is much the lighter.", "search": "The learned potential PET-MAD relaxed 40 starts, which were made by docking it at random sites. It then tried 16 changes to the lowest. Another learned potential relaxed 48 more starts. DFT relaxed 2 of the proposed structures.", "known_errors": ["Against 9 binding energies of H, O and small molecules on Ru, Rh and Ir, derived from measurements, the mean absolute error was 0.33 eV (29% of the mean size) in rev-vdW-DF2, 0.49 (43%) in r²SCAN+rVV10, 0.33 (29%) in optB88-vdW and 0.29 (25%) in RPBE. In rev-vdW-DF2, all of them were too strong. RPBE's error is mostly that of NH₃ and two alkanes, which it binds too weakly or not at all. In rev-vdW-DF2, 7 differences between them of over 0.2 eV (0.61 on average) were 25% off, and 100% had the right sign. So rev-vdW-DF2 missed our pass mark (0.2 eV and 25%, with differences under 50% off and 85% right in sign). Trends between faces are barely tested. No measured case had a halogen, a precursor or a large ligand, or was on Mo or a compound.", "No measured case had B, Si, P, a bare cluster or a C–C scission, and the error in an energy of formation grows with each atom.", "A random 75 early fragments were searched again, about three times as hard and from another seed. In rev-vdW-DF2 that found a state over 0.1 eV lower (3% of a mean formation energy) in 6 of them, by at most 0.8 eV. The larger ones among them had had about 50 to 65 starts on PET-MAD, where later ones have 112."], "first_starts_that_became_something_else_on_PET-MAD": {"2 Si*": 18}, "formation_energy_eV": {"reaction": "2 SiH4(g) → Si2* + 4 H2(g)", "rev-vdW-DF2": -1.17, "r²SCAN+rVV10": -1.09, "optB88-vdW": -0.75, "RPBE": -0.64, "range": "0.53 eV, 58% of their mean size (0.42 eV without RPBE)", "signs": "agree"}, "formation_energy_per_atom_eV": {"rev-vdW-DF2": -0.59, "r²SCAN+rVV10": -0.55, "optB88-vdW": -0.38, "RPBE": -0.32}, "in_rev-vdW-DF2": {"bonded": "Si to 3 Mo and 2 Si (×2)", "bonds_to_the_slab_Å": {"Si1–Si(s)": [2.46, 2.83], "Si1–Mo(s)": [2.51, 2.77, 2.82], "Si2–Si(s)": [2.46, 2.83], "Si2–Mo(s)": [2.51, 2.77, 2.82]}, "own_bonds_Å": {"Si1–Si2": 2.52}, "bader_charge_e": -0.27, "bader_charges_e": {"Si1": -0.14, "Si2": -0.14}, "work_function_eV": {"clean": 4.7, "with_it": 4.75}, "d_band_centre_of_the_bonded_atoms_when_clean_eV": -0.35, "largest_move_of_a_slab_atom_Å": 0.1, "wavenumbers_cm-1": "102 162 224 235 276 306", "poses_and_their_eV_above_it_on_the_structures_mesh": [["Si to 3 Mo and 2 Si (×2)", 0.0], ["Si to 2 Mo and 2 Si (×2)", 0.11]], "structure_Å": "Si1 0.00 0.00 0.89; Si2 -1.30 2.16 0.89; Mo(s) -0.65 1.08 -1.57; Mo(s) 1.36 -0.34 -1.56; Mo(s) -1.08 -1.71 -0.58; Si(s) 1.40 1.85 0.10; Si(s) -2.70 0.30 0.10; Mo(s) -2.65 2.49 -1.56; Mo(s) -0.21 3.87 -0.59"}, "run_times": ["a search for a fragment's poses with the learned potential PET-MAD (74 atoms): 112 s on 16 vCPUs (Intel Xeon).", "relaxations with a learned potential, and not DFT (74 atoms): 8 s on one shared H100.", "rev-vdW-DF2 relaxation of a slab, 3 runs (72 to 74 atoms): 31 to 68 s each on 16 vCPUs (AMD EPYC, Intel Xeon).", "rev-vdW-DF2 single point on a slab, with a search for lower electronic states, 3 runs (72 to 74 atoms): 19 to 292 s each on 16 vCPUs (AMD EPYC).", "r²SCAN+rVV10 single point on a slab, with a search for lower electronic states, 2 runs (72 to 74 atoms): 95 to 138 s each on 16 vCPUs (AMD EPYC).", "optB88-vdW single point on a slab, with a search for lower electronic states, 2 runs (72 to 74 atoms): 30 to 45 s each on 16 vCPUs (AMD EPYC).", "RPBE single point on a slab, with a search for lower electronic states, 2 runs (72 to 74 atoms): 38 to 39 s each on 16 vCPUs (AMD EPYC).", "rev-vdW-DF2 force constants of an adsorbate by finite differences in the DFT code (74 atoms): 157 s on 16 vCPUs (AMD EPYC)."]}